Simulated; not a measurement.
{"capacitor": "A film of wurtzite Zn₀.₆₇Mg₀.₃₃O (0001), 8 cation planes thick, at the polar bulk's lattice, between B-ended TiB₂(0001) electrodes", "model": "It's a periodic stack at 0 K, which starts as one domain with abrupt, coherent interfaces, though the search may move their outermost anions. One slab of the electrode joins the film's top to the next image's bottom, which shorts the capacitor. The cell's area is 27.2 Å², each plane has 3 of the film's cations, and the electrodes are strained onto it. The alloy is one ordered arrangement, with the same composition in every layer, and its rarer cations in zigzag chains of neighbours across the film, so its gap can differ from a random alloy's. Unless a change is named, the film starts stoichiometric, in whole bilayers. Polarisation is counted from the flat, layered form's, so it points to the metal-polar face.", "method": "Plane-wave PAW DFT in VASP 6.6.1 at 520 eV, with 6 irreducible k-points, Gaussian smearing of 0.15 eV and no spin. For each face the learned potential PET-MAD proposed structures, from a basin-hopping search of the registry and the outermost atoms' places, at one orientation of the electrode. Where it found several low ones, they were ranked by three DFT steps each, in a film of 6 cation planes whose middle was held as in the bulk. The whole stack's atoms and its third cell vector were then relaxed in r²SCAN+rVV10, with PET-MAD proposing the steps. Every other method is a single point on that structure. A barrier is the distance from the Fermi level to the film's band edge, extrapolated to its outermost cations along the straight line of the electrostatic potential at its middle's atoms, whose slope is the field. In a polar (001) fluorite that line is fitted with a tail from each face, which falls to 31% a plane, so its field is the one that the middle would have without the faces' distortions. r²SCAN+rVV10's edges are those of a crystal that repeats the film's middle, on a Γ-centred mesh and without spin–orbit coupling. Each other method's edges are those, moved by its difference from r²SCAN+rVV10 in the bulk. r²SCAN+rVV10, PBEsol, LDA and RPBE, whose gaps are too small, are each self-consistent in the whole stack. The values with HSE06's edges keep r²SCAN+rVV10's potential and Fermi level in the stack. The polarisation is the Berry phase of the crystal that repeats the middle, and the displacement field adds the electrons' response to the film's field, by PBEsol's optical permittivity. A layer's offset is null where it lacks a fifth or more of the bulk's anions. A contact is a pair within 1.2 times the sum of its covalent radii, and isn't a bond where anions lie between two metals.", "known_errors": "These ideal interfaces miss our marks against measured ones, which are rough, oxidised and full of defects. Our 52 barriers with HSE06's edges are a mean of 0.6 eV (28%) off, counting three that we couldn't calculate as wholly wrong, and their changes between electrodes 0.47 eV (94%), with 71% of signs right. In GaN the Fermi level always came out too near the valence band, by up to 1.2 eV. In our own tests, HSE06 in the whole stack differed from its edges alone by a mean of 0.15 eV, and by up to 0.7 (25%). An electrode twice as thick moved two stacks' barriers by up to 0.07 eV (3%), and Quantum ESPRESSO matched VASP's PBEsol barriers to a mean of 0.01 eV (under 1%). The barriers' changes on switching also miss our mark. Eight are a mean of 0.7 eV (130%) from measured ones, which is worse than guessing no change. SrRuO₃'s screening length on BaTiO₃ is 2.1 and 3.4 times two measured ones. An electrode twice as thick moved two stacks' changes by 0.05 eV (14 and 10%). Faces of nearly the same energy can have very different barriers, and the search can miss a lower one. Between HfO₂, Hf₀.₅Zr₀.₅O₂ and ZrO₂ on one electrode, beyond the usual shift between those films, 30% of the barriers differed by over 0.25 eV (14% of their mean), and the worst by 2.5 eV, which can reverse the change on switching. So such a difference may come from the face that was found, and not from the film or electrode.", "numerical_checks": "The relaxation took 9 DFT points, and left a largest force of 0.029 eV/Å. A single point with spin ended with no moment over 0.05 µB. A finer k-mesh moves PBEsol's barriers by up to 0.047 eV (2.9% of its gap), and the voltage across the film from 2.073 to 2.072 V (by 0%).", "doubts": ["The electrode is strained by up to 7.3%.", "Some of these results are doubtful; see the notes after them."], "the_film's_bulk": {"lattice": "stress-free", "atoms_in_its_cell": 12, "that_cell's_r²SCAN+rVV10_edges_A": [5.607, 5.609, 5.167], "angles_deg": [90.0, 90.0, 120.0], "gaps_eV": {"r²SCAN+rVV10": 2.15, "PBEsol": 1.62, "LDA": 1.66, "RPBE": 1.83, "HSE06": 3.45}, "the_polar_phase's_r²SCAN+rVV10_polarisation_across_the_film_uC_per_cm2": 82.8, "its_PBEsol_optical_permittivity": 4.1}, "the_electrodes": {"crystal": "AlB₂-type TiB₂", "face": "B-ended TiB₂(0001)", "r²SCAN+rVV10_bulk_a_b_c_A": [3.023, 3.023, 3.215], "principal_strains_to_fit_the_film_percent": [-7.2, -7.3], "atomic_planes": 7, "atoms_in_its_first_plane": {"B": 8}}, "on_switching": {"about": "The downward state is the upward one inverted. Each polarity has its own lowest interfaces, so these include any change in their bonding or registry, which a real electrode may not follow. The effective screening length is ε₀ times the barrier's change over the displacement field's, and is negative where that bonding outweighs the imperfect screening.", "either_electrode": {"electron_barrier_with_the_polarisation_pointing_away_less_towards_it_eV": {"r²SCAN+rVV10": -2.38, "PBEsol": -2.07, "LDA": -2.07, "RPBE": -2.22, "the_methods_agree_in_sign": "yes", "PBEsol_on_a_finer_k-mesh": -2.07}, "r²SCAN+rVV10_effective_screening_length_A": -0.113}}, "polarised_upwards": {"outcome": "It stays polar, with 107% of the bulk's polarisation across its middle.", "between_the_outermost_cation_planes_A": 18.31, "barriers_at_the_bottom_and_top_eV": {"HSE06's edges on r²SCAN+rVV10's line-up": {"for_electrons": [-0.72, 1.66], "for_holes": [4.14, 1.76]}, "r²SCAN+rVV10": {"for_electrons": [-1.11, 1.27], "for_holes": [3.22, 0.84]}, "PBEsol": {"for_electrons": [-1.16, 0.92], "for_holes": [2.74, 0.67]}, "LDA": {"for_electrons": [-1.15, 0.92], "for_holes": [2.77, 0.7]}, "RPBE": {"for_electrons": [-1.12, 1.11], "for_holes": [2.92, 0.69]}, "PBEsol_on_a_finer_k-mesh": {"for_electrons": [-1.11, 0.96], "for_holes": [2.7, 0.62]}}, "upward_field_in_the_film_MV_per_cm": {"r²SCAN+rVV10": 13.0, "PBEsol": 11.3, "LDA": 11.3, "RPBE": 12.2}, "r²SCAN+rVV10_in_the_middle": {"upward_polarisation_of_its_structure_at_no_field_uC_per_cm2": 88.6, "upward_displacement_field_uC_per_cm2": 93.3, "strain_across_the_film_percent": 0.9}, "r²SCAN+rVV10_cation_planes_from_the_bottom": {"height_A": [0.0, 2.61, 5.21, 7.82, 10.43, 13.03, 15.64, 18.31], "cations'_offset_above_their_layer's_anions_A": [0.61, 0.66, 0.66, 0.66, 0.66, 0.66, 0.66, 0.72], "that_offset_in_the_bulk_A": [0.61, 0.61, 0.61, 0.61, 0.61, 0.61, 0.61, 0.61], "states_at_the_Fermi_level_per_eV_and_cation": [0.013, 0.0025, 0.001, 0.00034, 0.00015, 0.00076, 0.0067, 0.029], "cations'_mean_Bader_charge_e": [1.41, 1.4, 1.41, 1.4, 1.4, 1.4, 1.41, 1.35]}, "r²SCAN+rVV10_interfaces": {"bottom": {"outermost_cations_to_the_electrode's_first_plane_A": 2.52, "that_plane's_buckling_A": 0.93, "outermost_non-metals'_heights_beyond_those_cations_A": {"O": [0.35, 0.71, 0.77]}, "contacts_from_the_film_to_the_electrode": [{"pair": "O–B", "per_nm2": 11.0, "shortest_and_mean_A": [1.47, 1.53]}, {"pair": "Mg–B", "per_nm2": 7.3, "shortest_and_mean_A": [2.59, 2.64]}], "Bader_charge_of_the_electrode's_nearer_half_e_per_nm2": 4.86, "outermost_non-metals'_mean_Bader_charges_e": {"O": -1.49}, "search": "PET-MAD relaxed 192 structures, and DFT tried 2. In J/m² over the chosen one they had 0.00, 0.16 in r²SCAN+rVV10, roughly, and 0.00, 0.05 on PET-MAD."}, "top": {"outermost_cations_to_the_electrode's_first_plane_A": 2.2, "that_plane's_buckling_A": 0.02, "outermost_non-metals'_heights_beyond_those_cations_A": {"O": [-0.73, -0.72, -0.71]}, "contacts_from_the_film_to_the_electrode": [{"pair": "Zn–B", "per_nm2": 7.3, "shortest_and_mean_A": [2.23, 2.23]}, {"pair": "Mg–B", "per_nm2": 11.0, "shortest_and_mean_A": [2.66, 2.67]}], "Bader_charge_of_the_electrode's_nearer_half_e_per_nm2": -3.69, "outermost_non-metals'_mean_Bader_charges_e": {"O": -1.39}, "search": "PET-MAD relaxed 192 structures, and DFT tried 2. In J/m² over the chosen one they had 0.00, 0.80 in r²SCAN+rVV10, roughly, and 0.00, 0.31 on PET-MAD."}}, "r²SCAN+rVV10_structure": {"formula": "O24Mg8Zn16B32Ti12", "cell_A": [[5.607, 0.0, 0.0], [-2.804, 4.858, 0.0], [-1.36, 2.462, 33.164]], "only_these_atoms_are_printed": "those from 0.7 Å inside the outermost cations' planes to 3.7 Å outside", "atoms_x_y_z_A": "B 1.81 1.51 -2.78; B 0.34 4.04 -2.77; B 3.22 0.78 -2.76; B -1.15 3.35 -2.75; B 0.46 0.58 -2.72; B 4.60 1.60 -2.32; B 1.52 3.03 -2.20; B 1.89 0.02 -1.85; O 1.82 3.21 -0.77; O 4.63 1.64 -0.71; O 1.91 0.02 -0.35; Mg 2.74 4.86 -0.15; Zn 2.84 1.71 0.07; Zn -0.01 3.16 0.08; Zn 4.61 1.65 18.29; Zn 1.81 3.29 18.29; Mg 1.81 0.04 18.35; B 0.49 4.08 20.50; B 3.28 0.83 20.50; B -2.31 4.07 20.51; B -0.93 3.26 20.51; B 1.89 1.64 20.51; B -0.91 1.65 20.52; B 0.48 0.83 20.52; B 1.88 3.26 20.52"}}, "notes_on_the_results": {"doubts": ["In this stack, the bottom electrode's plane 1, counted from the film, rearranged, with atoms 0.7 Å (rms) from its crystal's sites.", "In this stack, in r²SCAN+rVV10 a band edge at a face is past the Fermi level, so carriers have spilled into the film. "]}, "run_times": ["r²SCAN+rVV10 relaxation of the film's bulk crystal in VASP (12 atoms): 1,563 s on 32 vCPUs (AMD EPYC).", "r²SCAN+rVV10, PBEsol, LDA, RPBE, TASK band edges of the film's bulk crystal in VASP (12 atoms): 233 s on 32 vCPUs (AMD EPYC).", "HSE06 band edges of the film's bulk crystal in VASP (12 atoms): 1,247 s on 32 vCPUs (AMD EPYC).", "r²SCAN+rVV10 Berry phases and PBEsol optical permittivity of the film's bulk crystal in VASP (12 atoms): 594 s on 32 vCPUs (AMD EPYC).", "r²SCAN+rVV10 relaxation of an electrode's bulk crystal in VASP (3 atoms): 195 s on 16 vCPUs (AMD EPYC).", "search for an interface's structure with the learned potential PET-MAD, 2 runs (68 atoms): 295 to 363 s each on 32 vCPUs (AMD EPYC).", "first relaxation of a capacitor with the learned potential PET-MAD, 4 runs (80 to 92 atoms): 12 to 22 s each on 8 vCPUs (AMD EPYC, Intel Xeon).", "r²SCAN+rVV10 relaxation of a capacitor in VASP, with steps from PET-MAD, 5 runs (80 to 92 atoms): 1,119 to 3,151 s each on 32 vCPUs (AMD EPYC, Intel Xeon).", "r²SCAN+rVV10 single point of a capacitor in VASP, with Bader charges by critic2 (92 atoms): 598 s on 32 vCPUs (AMD EPYC).", "PBEsol, LDA, RPBE single points of a capacitor in VASP (92 atoms): 869 s on 32 vCPUs (Intel Xeon).", "PBEsol single point of a capacitor in VASP (92 atoms): 975 s on 32 vCPUs (Intel Xeon).", "r²SCAN+rVV10 single point of a capacitor with spin in VASP (92 atoms): 1,963 s on 32 vCPUs (AMD EPYC).", "r²SCAN+rVV10 band edges and Berry phase of a crystal that repeats the film's middle in VASP (12 atoms): 93 s on 32 vCPUs (AMD EPYC)."]}